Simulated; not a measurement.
{"formula": "LaY3Te6", "space_group": "P2_1/m", "property": "refractive index and optical absorption", "method": {"name": "r²SCAN+rVV10 by independent particles, moved to HSE06's gap, without excitons, local fields, phonons or spin–orbit coupling", "program": "dft", "known_error": "In our tests on 54 crystals with direct gaps over 1.2 eV, it missed the refractive index measured below the gap by 3% on average, while Abbe numbers were about a quarter too high, and absorption near the edge was often only half the measured."}, "notes": ["If p, d or f levels of Te form a band edge, spin–orbit coupling mixes them, which can brighten a weak or forbidden transition, though not one that parity forbids, and can shrink the spread between polarisations. r²SCAN+rVV10 misplaces the f levels of La, so the transitions from or to them are unreliable.", "The remaining notes are on the crystal's structure and ground state.", "Without spin–orbit coupling, a narrow gap in r²SCAN+rVV10 of a compound of Sb, Te, Hg or Tl can be too wide as well as too narrow.", "With spin–orbit coupling a gap in r²SCAN+rVV10 is usually too narrow, so it needn't be nearer the real one than the gap without."], "caution": "Some of these results are doubtful; see the notes after them.", "structure": {"cell": {"a": 12.495, "b": 4.403, "c": 12.825, "beta": 109.35}, "sites": [["La", "2e", 0.0486, 0.25, 0.1974], ["Y", "2e", 0.1563, 0.25, 0.5839], ["Y", "2e", 0.4388, 0.25, 0.3354], ["Y", "2e", 0.6811, 0.25, 0.0004], ["Te", "2e", 0.1184, 0.25, 0.9669], ["Te", "2e", 0.39, 0.25, 0.5579], ["Te", "2e", 0.4839, 0.25, 0.1171], ["Te", "2e", 0.7375, 0.25, 0.7741], ["Te", "2e", 0.8031, 0.25, 0.2496], ["Te", "2e", 0.9151, 0.25, 0.5945]], "relaxed_in": "r²SCAN+rVV10", "starting_structure": "a calculated one from the Alexandria database"}, "values": {"refractive_index_at_long_wavelengths": 3.01, "electronic_permittivity": 9.04, "refractive_index_at_589_nm": 3.47, "refractive_index_at_589_nm_by_polarisation": {"along b": 3.44, "nearly perpendicular to the ab plane": 3.47, "at 8° from a": 3.5}, "birefringence_at_long_wavelengths": 0.031, "birefringence_at_589_nm": 0.052, "abbe_number": null, "onset_of_direct_absorption_at_1_per_μm_eV": 1.45, "onset_above_band_gap_eV": 0.63, "onset_of_direct_absorption_at_10_per_μm_eV": 2.43, "direct_absorption_at_589_nm_per_μm": 5.4, "efficiency_of_an_ideal_solar_cell_0.5_μm_thick_by_direct_absorption_percent": 16.6}, "ground_state": {"method": "r²SCAN+rVV10", "program": "dft", "energy_above_hull_meV_per_atom": 9, "magnetic_order": "none"}, "notes_on_the_results": {"notes": ["Every transition is moved up by 0.26 eV, which makes the least direct gap 0.82 eV, as in HSE06. That is also its band gap.", "The transition across r²SCAN+rVV10's least direct gap, at Γ, is forbidden or nearly so: its Kane energy 2|p|²/m is under 0.01 eV. The first transition at that point whose mean Kane energy is 1 eV or more lies 1.11 eV higher.", "Direct absorption that is under 1 per μm, but can still matter in a thick piece, begins at the least direct gap of 0.82 eV.", "Some polarisation reaches 1 per μm at 1.40 eV, and at 1.50 eV all of them do, a spread of 0.10 eV. The first polarisation lies at 26° from a and the last along b, 90° apart.", "Up to 8 eV, the mean ε₂, smoothed by 0.1 eV, has a peak of 11 at 3.6 eV.", "Light of 589 nm lies above the direct gap, so the index there is the real part of a complex one, which we haven't tested and which can change fast with the wavelength. The mean index rises by 0.4449 from 656 to 486 nm, for an Abbe number of 5.6, which doesn't count, since the crystal absorbs at or near those wavelengths.", "Sunlight (AM1.5G) offers 53.3 mA/cm² above the band gap of 0.82 eV, of which a film 500 nm thick on a mirror, with no reflection at its front, absorbs 34.4. With only the radiative loss of a perfect absorber with that gap, a film's efficiency would be 16.6%.", "Spin–orbit coupling, which is left out, narrows the least direct gap by 0.19 eV, and may move the onsets by as much. The absorption at 589 nm could then be much stronger.", "The onsets share the error of HSE06's gap. In our tests on 27 semiconductors to which it gave under 1 eV, HSE06 missed the measured gap by 0.2 eV on average.", "The remaining notes are on the crystal's structure and ground state.", "The ground state's band edges weren't searched for again with spin–orbit coupling, so its gap with that may be too wide."]}, "run_times": {"this_property": ["HSE06 single point with band energies (20 atoms, 18 k-points, bands at 3 k-points): 41 s on 32 vCPUs (AMD EPYC).", "r²SCAN+rVV10 single point with independent-particle optics (20 atoms, 48 k-points, 308 bands, k·p interpolation between the k-points): 86 s on 16 vCPUs (AMD EPYC).", "r²SCAN+rVV10 single point with independent-particle optics (20 atoms, 48 k-points, 1 k-point for the optics, 87 empty bands): 37 s on 16 vCPUs (AMD EPYC).", "Together these used 55 vCPU-minutes."]}}